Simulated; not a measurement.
{"formula": "BaMnPtO6", "space_group": "P312", "property": "lattice thermal conductivity", "of": {"temperature_K": 600}, "method": {"name": "the phonons' Boltzmann equation with three-phonon, four-phonon and isotope scattering but none by spins, and wave-like tunnelling between branches, on forces from r²SCAN", "program": "The DFT code, phono3py 4.13 and FourPhonon 1.3, with our own scripts for the force constants", "known_error": "In our test of r²SCAN near 300 K on 44 crystals that are bonded in three dimensions, it lay typically 13% above single crystals' measured values and 50% above polycrystals', and one in ten was off by a factor of 2. None of those was a metal or a magnet, or held hydrogen."}, "notes": ["The crystal is taken as perfectly ordered, and any mixing of its elements on one kind of site, as in a solid solution, would usually lower the conductivity, and greatly if their masses differ widely.", "The conductivity is a mean over directions, for the perfect lattice as it is at 0 K, whether or not that survives to this temperature.", "The force constants were fitted to the forces in 78 randomly displaced supercells, with Born charges found by perturbation theory with PBEsol+U, on the crystal as relaxed in that, with a U of 3.9 eV on Mn and 2.5 eV on Pt.", "The forces are those of the antiferromagnetic state that was calculated, at 0 K. Heat that the spins carry is left out, and so is their scattering of phonons. That scattering would lower the lattice's part, above all where the spins are disordered. In our test at 300 K, MnF₂, MnO and MnTe, and NiO and Fe₂O₃ with a U, came out at 0.7 to 1.4 times their measured conductivities, but Cr₂O₃ at 3.4 times.", "The strongest bonds set the cubic forces' share, which says little of a loosely held atom.", "The carriers' medians are weighted by the heat that each mode carries, and that of the free path needn't be the product of the other two. These medians follow whichever modes still carry the heat, so more scattering can raise them.", "The carriers' speed along a direction is only its part that way, and the figures that name no direction are of the mean.", "Branches are counted from the lowest at each wavevector.", "The phonons' mesh has 1,089 wavevectors, and a listed mode's share of the heat is that of all its equivalent wavevectors together. The modes nearest Γ also stand for the longer waves that the mesh misses, so their shares, and those of the lowest frequencies, depend on the mesh.", "Tunnelling between branches is in the conductivity, and is left out of the shares of the heat and of the medians.", "The heat capacity and the diffusivity too are the vibrations' alone.", "Wavevectors q are in the reciprocal axes of the conventional cell.", "The values leave out spin–orbit coupling.", "The remaining notes are on the crystal's structure and ground state.", "With spin–orbit coupling a gap in r²SCAN is usually too narrow, so it needn't be nearer the real one than the gap without.", "The magnetic orders were compared without spin–orbit coupling, which is strong on Pt, and can change which is lowest.", "r²SCAN can choose the wrong magnetic order, or give one to a crystal that really has none."], "caution": "Some of these results are doubtful; see the notes after them.", "structure": {"cell": {"a": 5.119, "c": 5.71}, "sites": [["Ba", "1a", 0, 0, 0], ["Mn", "1d", "1/3", "2/3", 0.5], ["Pt", "1f", "2/3", "1/3", 0.5], ["O", "6l", 0.0113, 0.3929, 0.6867]], "relaxed_in": "r²SCAN", "starting_structure": "a calculated one from the Alexandria database"}, "values": {"conductivity_W_per_m_K": 2.9, "conductivity_by_axis_W_per_m_K": {"a": 3.6, "b": 3.6, "c": 1.5}, "isotopically_pure_conductivity_W_per_m_K": 2.9, "conductivity_in_100_nm_grains_W_per_m_K": 2.5, "conductivity_by_axis_within_one_100_nm_grain_W_per_m_K": {"a": 3.2, "b": 3.2, "c": 1.3}, "frequency_below_which_heat_is_carried_in_100_nm_grains_cm-1": {"50%": 68, "90%": 260}, "percent_of_heat_by_the_lowest_three_branches_in_100_nm_grains": 61, "lattice_thermal_diffusivity_mm2_per_s": 1.1, "isochoric_heat_capacity_MJ_per_m3_K": 2.66, "heat_carriers": {"median_free_path_nm": 8.5, "median_speed_km_per_s": 2.4, "median_lifetime_ps": 4.2, "percent_of_heat_capacity_that_carries_half_the_heat": 3.1}, "heat_carriers_along_the_best_direction": {"median_speed_km_per_s": 1.9, "median_lifetime_ps": 3.9, "percent_of_heat_capacity_that_carries_half_the_heat": 2.1}, "heat_carriers_along_the_worst_direction": {"median_speed_km_per_s": 1.5, "median_lifetime_ps": 6.8, "percent_of_heat_capacity_that_carries_half_the_heat": 0.64}, "frequency_below_which_heat_is_carried_cm-1": {"50%": 61, "90%": 206}, "percent_of_heat_by_frequency_cm-1": {"0 to 50": 34, "50 to 100": 36, "100 to 150": 12, "150 to 200": 7, "200 to 250": 1, "250 to 300": 4, "over 300": 5}, "percent_of_heat_by_branch": {"1": 21, "2": 21, "3": 22, "4": 4, "5": 2, "6": 12, "7 to 27": 17}, "modes_that_carry_the_most_heat": [{"branch": 3, "at": "q = (1/11, 0, 0)", "equivalent_wavevectors": 6, "frequency_cm-1": 38, "speed_km_per_s": 5.3, "lifetime_ps": 18, "percent_of_heat": 6.3}, {"branch": 3, "at": "q = (1/11, 0, 1/9)", "equivalent_wavevectors": 12, "frequency_cm-1": 45, "speed_km_per_s": 4.9, "lifetime_ps": 8.3, "percent_of_heat": 4.1}, {"branch": 2, "at": "q = (1/11, 0, 1/9)", "equivalent_wavevectors": 12, "frequency_cm-1": 25, "speed_km_per_s": 2.5, "lifetime_ps": 19, "percent_of_heat": 2.5}, {"branch": 3, "at": "q = (0, 0, 1/9)", "equivalent_wavevectors": 2, "frequency_cm-1": 27, "speed_km_per_s": 4.0, "lifetime_ps": 24, "percent_of_heat": 1.6}, {"branch": 1, "at": "q = (1/11, 0, 1/9)", "equivalent_wavevectors": 12, "frequency_cm-1": 22, "speed_km_per_s": 2.9, "lifetime_ps": 8.8, "percent_of_heat": 1.5}, {"branch": 2, "at": "q = (1/11, 1/11, 0)", "equivalent_wavevectors": 6, "frequency_cm-1": 32, "speed_km_per_s": 2.8, "lifetime_ps": 16, "percent_of_heat": 1.1}, {"branch": 3, "at": "q = (1/11, 1/11, 0)", "equivalent_wavevectors": 6, "frequency_cm-1": 62, "speed_km_per_s": 4.2, "lifetime_ps": 6.9, "percent_of_heat": 1.1}, {"branch": 3, "at": "q = (1/11, 0, 2/9)", "equivalent_wavevectors": 12, "frequency_cm-1": 59, "speed_km_per_s": 3.6, "lifetime_ps": 5.1, "percent_of_heat": 1.1}], "heat_capacity_weighted_anharmonic_linewidth_percent_of_frequency": 2.7, "cubic_forces_at_classical_thermal_displacements_percent_of_harmonic": 21, "four_phonon_percent_of_heat_carrying_phonons_scattering": 14, "tunnelling_percent_of_conductivity": 10}, "ground_state": {"method": "r²SCAN", "program": "dft", "energy_above_hull_meV_per_atom": 79, "magnetic_order": "antiferromagnetic"}, "notes_on_the_results": {"notes": ["The conductivity would be 17% higher without four-phonon scattering, and 1% lower in the relaxation-time approximation.", "Our own correction for the longest sound waves, which phono3py's mesh samples poorly, gives 7% of the conductivity.", "The grains' walls are taken to scatter every phonon. The conductivity in grains includes 0.30 W/(m K) of tunnelling, which was calculated again with the walls' scattering added to the modes' widths. The values by axis within one grain include tunnelling.", "Tunnelling isn't calculated again for the mean values without four-phonon scattering and with one isotope of each element, but is held at 0.30 W/(m K).", "By the fitted force constants, the lowest optical mode at Γ is 87 cm⁻¹, moving the atoms mostly perpendicular to c, with 71% of its kinetic energy on Ba and 17% on Pt; and the lowest mode of the waves that double the cell, at L, is 38 cm⁻¹, moving the atoms mostly perpendicular to c, with 37% of its kinetic energy on Ba, 32% on Pt and 22% on O. Under 40 cm⁻¹ the fit can be off by tens of cm⁻¹, and can hide a weak instability. A mode can be low because its atoms are heavy, so these shares needn't show which atom is held most loosely.", "A separate calculation of its harmonic spectrum, by frozen waves, found no imaginary mode at its own wavevectors.", "The remaining notes are on the crystal's structure and ground state.", "Without a U, the gap in r²SCAN of a compound with moments on an open d shell can be several times too narrow."]}, "run_times": {"this_property": ["Drawing of randomly displaced supercells: 2 s on 4 vCPUs (AMD EPYC).", "r²SCAN single point, 82 runs (spin-polarised): from 17 s (54 atoms, 18 k-points) to 6.0 min (90 atoms, 20 k-points) on 16 vCPUs, summing to 2.1 h.", "PBEsol+U single point, 16 runs (18 atoms, spin-polarised): from 9 s (32 k-points, light settings) to 40 s (48 k-points) on 4 vCPUs (Intel Xeon), summing to 6.1 min.", "PBEsol+U single point (18 atoms, 256 k-points, spin-polarised): 16 s on 16 vCPUs (Intel Xeon).", "PBEsol+U search for the lowest filling of the orbitals, 2 runs (18 atoms, 12 k-points, spin-polarised, light settings): 9 to 10 s each on 4 vCPUs (Intel Xeon).", "PBEsol+U relaxation (18 atoms, 75 k-points, spin-polarised, 5 steps): 8 s on 16 vCPUs (AMD EPYC).", "PBEsol+U single point with band energies, 3 runs (18 atoms, 256 k-points, spin-polarised): from 10 s (bands at 34 k-points) to 19 s (bands at 21 k-points) on 16 vCPUs, summing to 43 s.", "PBEsol+U DFPT permittivity and Born charges with their ground state (18 atoms, 256 k-points, further k-points of its own for the field's response, spin-polarised): 37 s on 16 vCPUs (AMD EPYC).", "phono3py and FourPhonon, phonon Boltzmann transport with three-phonon scattering and randomly sampled four-phonon processes, after a fit of force constants to given forces (9 atoms, 1,089 three-phonon q-points): 3.7 min on 16 vCPUs (AMD EPYC).", "Together these used 36 vCPU-hours."]}}